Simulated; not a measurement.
{"property": "adsorption energy", "adsorbate": "SiHMe3", "adsorbate_name": "trimethylsilane", "adsorbate_formula": "C3H10Si", "surface": "bare monoclinic HfO₂(001)", "series": ["Adsorption of trimethylsilyl compounds, Me3SiX, on bare monoclinic HfO₂(001), changing the group X", "Adsorption of the methylsilanes on bare monoclinic HfO₂(001), changing the number of methyl groups", "Adsorption of SiHMe3 on monoclinic HfO₂(001), changing how the surface is ended"], "definition": "The energy of the slab with one adsorbate, less those of the relaxed clean slab and the free adsorbate, so that a negative one means binding. It has no zero-point, thermal or spin–orbit term.", "method": "Plane-wave PAW DFT, with a dipole correction and Gaussian smearing of 0.01 eV, extrapolated to none. r²SCAN+rVV10 relaxed the slabs at a cutoff of 570 eV with the Γ point. rev-vdW-DF2, RPBE-D3, HSE06-D3 and ωB97M-V are self-consistent single points on those structures, at 510 eV (570 for ωB97M-V). D3 is the dftd3 library's, with zero damping for RPBE and Becke–Johnson damping for HSE06. The free adsorbate is in a box, at Γ, relaxed from a conformer that the learned potential OrbMol chose. The DFT code's cutoffs are the middle of a smooth edge, and its single points have its search for lower electronic states. The slab's runs have no spin, and that with the adsorbate was tested for a magnetic state.", "slab": "The slab was cut from the bulk crystal, with 4 trilayers, of which the lowest is held. Its back is bare and relaxed. Its cell has 64 O and 32 Hf, and one adsorbate on one side, which is 0.95 per nm².", "search": "The learned potential PET-MAD with D3 and another learned potential proposed poses from 240 starts and 48 further moves. DFT took a few steps in 12 trials, and went on to relax 4. The search was for the whole molecule, and didn't look for its reactions, whose products may lie much lower. Starts were put in contact, so a barrier may lie between the gas and a structure here.", "known_errors": "Against 25 measured energies of small molecules on bare MgO, TiO₂ and ZnO, r²SCAN+rVV10 passed our check. It missed them by 0.12 eV on average (20% of their mean), always binding too strongly, and changes between like cases by 0.08 eV (23%). The other methods' errors in the energies were 9% in rev-vdW-DF2, 17% in RPBE-D3, 24% in HSE06-D3 and 19% in ωB97M-V. None of those adsorbates had Si, so this case counts as unchecked. In 76 adsorptions of molecules on silicon and, less often, its oxide and nitride, mostly weak ones, the mean differences from our values corrected to CCSD(T) were 8% (0.05 eV) for r²SCAN+rVV10, 10% for rev-vdW-DF2, 12% for ωB97M-V, 15% for RPBE-D3 and 17% for HSE06-D3. In 70 random cases, two searches that were at least as thorough as this one differed by over 0.05 eV in five (by up to 1.2 eV, or about 50%), and in a sixth only one of them found a minimum with the molecule whole. So a lower structure is missed in a few per cent or more. In 25 cases, 1.3 to 2 times the area moved the energy by 0.02 eV on average (1%), and 0.19 at most. In 27 cases on nine crystalline faces, a slab half as thick again moved it by 0.01 eV on average (1%) and 0.08 at most, but on rutile TiO₂(110) the thickness moved it by up to 0.3 eV (12%).", "notes": ["The energies here count from a higher, metastable form."], "adsorption_energy_eV": {"r²SCAN+rVV10": -1.03, "rev-vdW-DF2": -0.84, "RPBE-D3": -0.81, "HSE06-D3": -1.13, "ωB97M-V": -1.05}, "agreement": "The 5 functionals agree on the sign. They span 0.32 eV, or 31% of r²SCAN+rVV10's value.", "lower_product_from_another_start": {"about": "So in r²SCAN+rVV10 the whole adsorbate is at best metastable. The barrier to this wasn't calculated and may be high, and other products may lie lower.", "binding": "It is split into C3H9Si (bonded to the surface's Hf and O) and H (bonded to the surface's Hf). Within the adsorbate 1 Si–H bond opened. Within the slab 1 Hf–O bond opened and 1 Hf–O bond formed.", "energy_from_the_same_zero_eV": {"r²SCAN+rVV10": -2.36, "rev-vdW-DF2": -1.9, "RPBE-D3": -1.66, "HSE06-D3": -2.55, "ωB97M-V": -2.4}}, "log10_of_the_desorption_rate_per_s": {"about": "Only an estimate, which takes the binding energy for the barrier. Its prefactor of 1e16 per second is assumed, and could be off by two or three powers of ten. Each 0.1 eV of error in the energy is about another, and r²SCAN+rVV10 mostly binds too strongly, so the true rate is probably higher, and may lie outside the range. A reaction may come first.", "150 °C": {"r²SCAN+rVV10": 4, "range_over_the_functionals": [3, 6]}, "300 °C": {"r²SCAN+rVV10": 7, "range_over_the_functionals": [6, 9]}}, "in_r²SCAN+rVV10": {"geometry": {"about": "A bond here is a distance within 0.4 Å of the sum of two covalent radii, or 0.3 Å with H.", "binding": "1 of its H is bonded to 1 Hf of the surface; its Si is bonded to 1 Hf of the surface.", "bonds_to_the_surface": {"adsorbate H (which had bonds to 1 Si) to surface Hf (which had bonds to 5 O)": {"ang": [2.14], "bond_index_ICOBI": [0.16]}, "adsorbate Si (which had bonds to 3 C and 1 H) to surface Hf (which had bonds to 5 O)": {"ang": [3.25], "bond_index_ICOBI": [0.08]}}, "height_of_its_lowest_Si_over_the_outermost_O_ang": 2.3, "its_most_changed_bonds_free_and_adsorbed_ang": {"Si–H": [[1.492, 1.54]], "Si–C": [[1.87, 1.855], [1.87, 1.855], [1.87, 1.867]]}, "largest_move_in_the_slab_but_for_H_ang": {"O": 0.1}, "shortest_distance_to_its_periodic_images_ang": 5.63}, "parts_of_the_energy_eV": {"straining_the_slab": 0.1, "straining_the_adsorbate": 0.08, "between_its_periodic_images_without_the_slab": 0.0, "joining_the_two_in_those_shapes": -1.21}, "rVV10's_term_within_the_whole_eV": -0.37, "bader_charges_e": {"net_on_the_adsorbate's_atoms": 0.06, "at_its_closest_bonds_before_and_after": {"adsorbate H (which had bonds to 1 Si)": [-0.72, -0.73], "adsorbate Si (which had bonds to 3 C and 1 H)": [2.9, 2.9], "surface Hf (which had bonds to 5 O)": [2.65, 2.65]}}, "dipole_of_the_free_adsorbate_debye": 0.62, "shift_of_the_vacuum_level_on_adsorption_eV": -0.86, "other_relaxed_structures": [{"binding": "1 of its H is bonded to 1 Hf of the surface; its Si is bonded to 1 Hf of the surface.", "closest_bonds": ["adsorbate H (which had bonds to 1 Si) to surface Hf (which had bonds to 5 O), 2.19 Å", "adsorbate Si (which had bonds to 3 C and 1 H) to surface Hf (which had bonds to 5 O), 3.12 Å"], "energy_from_the_same_zero_eV": -0.84}], "structure": {"about": "In Å, from the slab's nearest atom, with z along the outward normal.", "cell_ang": [[10.179, 0.0, 0.0], [0.0, 10.368, 0.0], [0.0, 0.0, 31.0]], "adsorbate": ["Si -0.53 -1.03 3.03", "H -0.85 -1.23 1.54", "C -2.18 -0.64 3.77", "H -2.57 0.28 3.33", "H -2.10 -0.49 4.85", "H -2.90 -1.44 3.58", "C 0.69 0.38 3.21", "H 0.25 1.34 2.93", "H 1.61 0.22 2.64", "H 0.97 0.43 4.27", "C 0.20 -2.65 3.58", "H 1.13 -2.84 3.05", "H 0.41 -2.63 4.65", "H -0.49 -3.47 3.37"], "nearest_atoms_of_the_slab": ["Hf 0.00 0.00 0.00", "O -1.23 1.34 0.85", "O 1.63 -1.25 0.54", "O -1.23 -3.94 0.87", "Hf -2.35 -2.60 -0.22", "O -0.78 -1.52 -1.15", "O -3.58 -1.25 0.60", "O 3.87 1.28 0.87", "O 1.26 1.30 -0.77", "O 3.89 -3.92 0.87", "O 1.53 3.93 0.61", "Hf 2.76 -2.64 -0.28", "Hf 0.02 -5.18 -0.05", "Hf 2.71 2.56 -0.23"]}}, "orbital_levels_from_the_vacuum_eV": {"about": "A thin slab's edges differ from a thick crystal's, and may be those of either face. An empty level within 1.2 eV of the vacuum is left out.", "r²SCAN+rVV10": {"clean_slab_over_the_whole_zone": {"highest_filled": -7.39, "lowest_empty": -3.16}, "free_adsorbate": {"highest_filled": -7.49}, "with_the_adsorbate_on_the_mesh": {"highest_filled": -6.54, "lowest_empty": -2.28, "shares_of_those_on_the_adsorbate": [0.0, 0.0]}}, "HSE06": {"clean_slab_over_the_whole_zone": {"highest_filled": -8.09, "lowest_empty": -2.76}, "free_adsorbate": {"highest_filled": -8.15}, "with_the_adsorbate_on_the_mesh": {"highest_filled": -7.26, "lowest_empty": -1.9, "shares_of_those_on_the_adsorbate": [0.0, 0.01]}}}, "runs_below": "They are those on the slab with its adsorbate, and any that ran out of memory. The references' had like inputs, and are left out with their warnings. The first steps were stopped after six on purpose, which the DFT code can call a failure.", "run_times": ["relaxations with a learned potential, and not DFT (110 atoms): 23 s on one shared H100.", "search for poses with the learned potential PET-MAD-S 1.6.0 and D3 (110 atoms): 765 s on 16 vCPUs (Intel Xeon).", "r²SCAN+rVV10 first steps from several poses in the DFT code, 4 runs (110 atoms): 185 to 1,060 s each on 8 vCPUs (AMD EPYC, Intel Xeon).", "r²SCAN+rVV10 relaxation, 4 runs (110 atoms): 42 to 614 s each on 8 vCPUs (AMD EPYC, Intel Xeon).", "r²SCAN+rVV10 single point, 3 runs (110 atoms): 216 to 637 s each on 8 vCPUs (AMD EPYC, Intel Xeon).", "rev-vdW-DF2 and RPBE single points, 2 runs (110 atoms): 67 to 69 s each on 8 vCPUs (Intel Xeon).", "HSE06 single point, 2 runs (110 atoms): 556 to 1,578 s each on 8 vCPUs (AMD EPYC, Intel Xeon).", "run in the DFT code that needed more memory, 2 runs: 1,024 to 2,275 s each on 8 vCPUs (Intel Xeon).", "ωB97M-V single point, 2 runs (110 atoms): 1,644 to 2,740 s each on 16 vCPUs (AMD EPYC, Intel Xeon)."]}